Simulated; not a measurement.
{"material": "amorphous SiO₂/largely crystalline HfO₂ with an oxide layer of 50% Lu and 50% V", "family": "dipole layers between amorphous silica and largely crystalline hafnia", "design": {"dopant": "V", "codopant": "Lu", "share": 50}, "added_cations_1e14_per_cm2": {"Lu": 3.63, "V": 3.63}, "method": "Learned potentials made this structure. NEP89 quenched the two films, and PET-MAD relaxed them, and then, with every mass set to 25 u, melted the middle of the stack at 5000 K, held it at 3200 K for 4.5 ps, cooled it to 1400 K in 9 ps and then to 100 K, and relaxed it. r²SCAN at 500 eV (PAW, Γ point, dipole correction) then relaxed it for up to 12 steps, towards 0.12 eV/Å. Atoms tagged 0 stayed where the potentials put them, and those tagged 2 moved as one body. The undoped stacks' and crystalline oxides' values were calculated beforehand in the DFT code, with the same PAW files. A threshold shift is the vacuum step of a blank, which is the same stack with a layer of HfO₂, less this stack's.", "check_against_measurements": "This method missed its check: for six elements, differences between mean shifts were 0.32 V off, where 0.25 was allowed and predicting no change gives 0.44. That supports a large change's direction, and not its size. The other quantities are unchecked. No measured shift was compared for Lu. No measured shift was compared for V.", "limits": "There is no silicon channel, gate metal or fixed charge, and the layer was put at the interface by hand. The potentials have no explicit long-range electrostatics. PET-MAD's energies favour large dipoles more than r²SCAN's do, so it probably exaggerates differences between layers. The slab's free faces can set its gap. The melt's height is fixed by an assumed volume for each oxide, which the added thickness mostly repeats.", "note": "This is one small glass. Its step scatters from glass to glass by 0.6 to 1.2 V, depending on the layer, so only the mean of many is a prediction. A state's shares are as the DFT code divides it among the atoms, and another division would give other shares.", "zero_of_the_shifts": "The blank only adds HfO₂ to HfO₂, which should shift nothing, yet its vacuum step lies 0.26 ± 0.05 V from that of the stack with no layer, for an unknown cause. So the zero of these shifts is unsure by about that much, and those from the blank were mostly more negative than the measured ones. This layer's mean shift is negative from the blank and positive from the stack with no layer, so the calculation doesn't show which way it moves a threshold.", "threshold_shift_of_all_cells_V": {"mean": -0.132, "standard_error": 0.076, "cells": 128, "mean_from_the_stack_with_no_layer": 0.132}, "r2SCAN": {"vacuum_step_hafnia_less_silica_eV": -1.599, "slab_gap_eV": 2.503, "highest_filled_state_shares": {"O": 0.93, "Si": 0.0, "Hf": 0.04, "V": 0.0, "Lu": 0.02}, "lowest_empty_state_shares": {"O": 0.25, "Si": 0.0, "Hf": 0.02, "V": 0.72, "Lu": 0.01}, "threshold_shift_V": 0.014, "largest_force_left_eV_per_angstrom": 0.08, "dopants": {"Lu": {"effective_coordination_number": 5.3, "oxygen_bond_angstrom": 2.225, "share_of_its_oxygens_on_Si": 0.26, "share_of_its_oxygens_on_Hf": 0.47}, "V": {"effective_coordination_number": 3.76, "oxygen_bond_angstrom": 1.718, "share_of_its_oxygens_on_Si": 0.12, "share_of_its_oxygens_on_Hf": 0.5}}, "Si_O_Si_bridges": 45, "oxygens_on_one_Si": 6, "O_O_bonds": 0}, "structure_from_the_learned_potentials": {"cell_angstrom": [10.5, 10.5, 30.0], "elements": "O O Si O O O O Si O O O Si O O O Si O Si Si O O O O O O O Si O Si Si O O O Si O O Si O Si O Si O O O O Si O O Si O Si O O O O Si O O Si O O Si Si O O Si Si O Si Si O O O Hf O Hf O Hf Hf Hf Hf Hf O O O O O Hf O O O O O O O Hf O Hf O Hf O Hf O O Hf O Hf O Hf O O O Hf O O O O Hf O O O O O Hf O Hf Hf O O O Hf O Hf O O O O Hf O Hf O O O O O O O O O V Lu O O O O V O Lu O Lu V O O V O Lu O O", "tags": "011101100111100111110100110110010101000001100110000011000111101100001101111222121222221211121211222122211122121111222122121211211211111122222121111111111111111111111111", "positions_angstrom": [[8.967, 6.445, 8.535], [10.026, 0.464, 13.432], [0.922, 3.558, 12.213], [4.968, 6.768, 10.116], [9.405, 0.626, 8.421], [8.566, 6.234, 12.749], [9.077, 4.888, 10.562], [9.169, 3.607, 6.666], [5.308, 5.463, 5.707], [5.318, 3.3, 13.983], [6.272, 10.43, 11.127], [7.641, 7.456, 12.137], [3.622, 7.883, 12.065], [7.286, 8.563, 8.298], [1.901, 3.538, 7.948], [0.732, 0.561, 12.401], [8.58, 0.568, 10.988], [2.015, 4.338, 9.35], [9.65, 0.004, 9.921], [2.831, 9.436, 10.047], [4.008, 9.13, 7.788], [3.604, 4.702, 9.493], [6.119, 5.39, 8.14], [0.86, 5.498, 9.208], [3.966, 0.24, 11.922], [7.174, 0.773, 13.445], [3.455, 10.267, 8.783], [7.161, 4.079, 12.227], [3.071, 9.399, 11.653], [6.698, 5.622, 6.588], [3.082, 10.198, 5.626], [0.499, 0.399, 10.759], [2.336, 0.606, 7.959], [7.575, 10.468, 12.123], [7.866, 4.524, 6.241], [1.379, 2.066, 12.666], [9.377, 0.523, 6.794], [7.292, 7.122, 6.232], [1.704, 3.716, 6.345], [3.676, 7.601, 5.492], [1.979, 0.696, 6.364], [1.816, 9.782, 12.65], [6.096, 7.219, 12.539], [3.804, 6.419, 7.672], [4.608, 0.813, 9.306], [1.492, 5.835, 14.246], [5.221, 2.506, 11.405], [8.884, 2.026, 6.342], [8.414, 7.812, 9.209], [9.402, 3.874, 8.251], [4.685, 5.792, 8.863], [0.396, 0.261, 6.217], [1.464, 3.567, 10.668], [1.529, 4.916, 12.902], [2.661, 4.949, 5.782], [9.754, 5.168, 9.156], [0.123, 4.007, 5.984], [9.819, 3.72, 12.615], [5.574, 3.758, 12.426], [1.204, 7.474, 14.369], [7.681, 7.318, 10.542], [7.172, 8.71, 6.665], [8.64, 4.718, 12.088], [4.668, 5.129, 12.158], [8.358, 9.813, 6.296], [4.127, 9.036, 6.171], [3.829, 6.07, 6.089], [2.122, 2.226, 5.788], [4.79, 6.732, 11.734], [5.047, 0.948, 10.912], [5.762, 9.239, 5.999], [9.564, 8.883, 9.647], [9.211, 6.706, 16.71], [4.234, 4.347, 15.633], [3.993, 1.51, 20.003], [3.887, 9.298, 22.973], [0.385, 5.417, 24.453], [2.134, 1.462, 24.077], [3.88, 8.426, 19.057], [7.382, 4.054, 22.983], [5.821, 5.304, 20.325], [2.135, 6.714, 24.081], [9.125, 5.464, 22.502], [7.387, 7.862, 24.508], [9.123, 0.213, 22.49], [0.385, 7.86, 24.504], [2.19, 9.656, 18.847], [0.384, 4.051, 22.979], [5.338, 7.149, 19.619], [2.745, 2.816, 15.161], [3.878, 9.524, 20.868], [5.638, 8.184, 22.692], [10.322, 2.872, 16.35], [2.134, 5.463, 22.498], [5.562, 9.656, 18.815], [0.592, 8.212, 19.116], [7.382, 2.609, 24.506], [7.384, 9.3, 22.973], [9.131, 2.938, 22.69], [9.132, 5.053, 20.271], [9.134, 8.184, 22.689], [0.384, 9.299, 22.975], [7.379, 0.167, 24.448], [0.356, 4.208, 20.962], [7.186, 8.212, 19.02], [1.342, 0.28, 15.615], [9.13, 1.463, 24.076], [5.633, 2.937, 22.692], [2.224, 0.441, 20.391], [5.636, 5.466, 22.5], [7.302, 9.405, 20.782], [0.97, 8.104, 16.992], [0.338, 2.687, 18.459], [6.672, 8.104, 17.017], [3.886, 0.164, 24.446], [2.136, 2.934, 22.687], [0.385, 2.607, 24.499], [9.218, 0.289, 19.956], [5.632, 0.214, 22.488], [3.885, 7.858, 24.504], [7.394, 4.255, 20.989], [2.135, 8.184, 22.689], [5.799, 3.826, 18.988], [5.636, 6.713, 24.086], [7.347, 1.261, 19.701], [3.915, 3.175, 18.533], [5.633, 1.46, 24.076], [7.698, 6.36, 19.58], [2.432, 7.098, 19.514], [0.377, 0.166, 24.446], [5.703, 0.36, 20.388], [9.456, 8.998, 15.475], [1.951, 5.315, 20.366], [0.444, 9.488, 20.754], [0.078, 6.554, 20.064], [0.516, 1.475, 20.178], [7.382, 5.417, 24.464], [9.134, 6.714, 24.085], [3.882, 2.606, 24.506], [3.885, 4.051, 22.98], [2.132, 0.211, 22.493], [0.118, 5.452, 15.081], [3.885, 5.416, 24.455], [3.928, 0.307, 15.603], [9.037, 3.351, 19.158], [3.904, 4.602, 20.735], [0.063, 4.826, 17.943], [7.566, 1.381, 16.171], [2.934, 5.677, 14.894], [9.779, 4.565, 16.469], [5.864, 1.382, 14.98], [3.6, 4.753, 17.433], [8.063, 8.949, 12.551], [3.84, 7.95, 17.046], [8.144, 4.315, 16.637], [10.263, 7.591, 15.811], [9.124, 8.96, 18.921], [2.653, 8.866, 15.386], [4.827, 8.403, 14.785], [7.357, 2.644, 17.902], [5.331, 7.537, 16.112], [2.376, 1.784, 17.689], [9.676, 0.965, 18.112], [2.611, 1.37, 15.999], [5.043, 2.642, 16.764], [9.495, 0.694, 15.464], [2.033, 3.658, 19.238], [5.574, 5.894, 15.724]]}, "structure_after_r2SCAN": {"cell_angstrom": [10.5, 10.5, 30.0], "elements": "O O Si O O O O Si O O O Si O O O Si O Si Si O O O O O O O Si O Si Si O O O Si O O Si O Si O Si O O O O Si O O Si O Si O O O O Si O O Si O O Si Si O O Si Si O Si Si O O O Hf O Hf O Hf Hf Hf Hf Hf O O O O O Hf O O O O O O O Hf O Hf O Hf O Hf O O Hf O Hf O Hf O O O Hf O O O O Hf O O O O O Hf O Hf Hf O O O Hf O Hf O O O O Hf O Hf O O O O O O O O O V Lu O O O O V O Lu O Lu V O O V O Lu O O", "tags": "011101100111100111110100110110010101000001100110000011000111101100001101111222121222221211121211222122211122121111222122121211211211111122222121111111111111111111111111", "positions_angstrom": [[8.967, 6.445, 8.535], [10.144, 0.335, 13.397], [0.97, 3.43, 12.132], [5.014, 6.742, 10.116], [9.405, 0.626, 8.421], [8.661, 6.19, 12.747], [9.103, 4.865, 10.562], [9.169, 3.607, 6.666], [5.308, 5.463, 5.707], [5.369, 3.126, 13.898], [6.375, 10.325, 10.928], [7.712, 7.392, 12.127], [3.697, 7.796, 12.064], [7.286, 8.563, 8.298], [1.901, 3.538, 7.948], [0.831, 0.455, 12.359], [8.679, 0.554, 10.966], [2.01, 4.334, 9.337], [9.716, -0.03, 9.887], [2.888, 9.401, 10.052], [4.008, 9.13, 7.788], [3.589, 4.719, 9.502], [6.119, 5.39, 8.14], [0.86, 5.498, 9.208], [4.134, 0.134, 11.918], [7.159, 0.763, 13.233], [3.455, 10.267, 8.783], [7.237, 4.031, 12.24], [3.197, 9.324, 11.638], [6.698, 5.622, 6.588], [3.082, 10.198, 5.626], [0.588, 0.288, 10.725], [2.336, 0.606, 7.959], [7.621, 10.396, 11.996], [7.866, 4.524, 6.241], [1.469, 1.962, 12.6], [9.377, 0.523, 6.794], [7.292, 7.122, 6.232], [1.704, 3.716, 6.345], [3.676, 7.601, 5.492], [1.979, 0.696, 6.364], [1.956, 9.711, 12.656], [6.18, 7.099, 12.522], [3.804, 6.419, 7.672], [4.608, 0.813, 9.306], [1.566, 5.647, 14.131], [5.343, 2.433, 11.326], [8.884, 2.026, 6.342], [8.414, 7.812, 9.209], [9.402, 3.874, 8.251], [4.685, 5.792, 8.863], [0.396, 0.261, 6.217], [1.445, 3.46, 10.578], [1.66, 4.756, 12.79], [2.661, 4.949, 5.782], [9.754, 5.168, 9.156], [0.123, 4.007, 5.984], [9.889, 3.642, 12.573], [5.661, 3.658, 12.379], [1.278, 7.27, 14.112], [7.71, 7.285, 10.536], [7.172, 8.71, 6.665], [8.709, 4.665, 12.09], [4.743, 5.028, 12.123], [8.358, 9.813, 6.296], [4.127, 9.036, 6.171], [3.829, 6.07, 6.089], [2.122, 2.226, 5.788], [4.865, 6.638, 11.727], [5.153, 0.874, 10.862], [5.762, 9.239, 5.999], [9.59, 8.857, 9.621], [9.326, 6.514, 16.581], [4.36, 4.204, 15.492], [4.306, 1.216, 19.751], [4.189, 8.93, 22.579], [0.688, 5.049, 24.059], [2.436, 1.094, 23.682], [4.175, 8.087, 18.654], [7.685, 3.686, 22.589], [6.114, 4.993, 19.94], [2.438, 6.346, 23.687], [9.428, 5.096, 22.108], [7.69, 7.494, 24.114], [9.425, -0.154, 22.096], [0.687, 7.492, 24.11], [2.461, 9.295, 18.483], [0.687, 3.683, 22.584], [5.64, 6.851, 19.247], [2.768, 2.671, 15.24], [4.165, 9.18, 20.469], [5.94, 7.816, 22.298], [10.511, 2.769, 16.272], [2.436, 5.095, 22.104], [5.841, 9.349, 18.417], [0.876, 7.886, 18.796], [7.685, 2.241, 24.112], [7.687, 8.932, 22.579], [9.434, 2.57, 22.296], [9.429, 4.825, 19.925], [9.436, 7.816, 22.295], [0.686, 8.931, 22.581], [7.682, -0.201, 24.054], [0.67, 3.835, 20.517], [7.478, 7.888, 18.574], [1.485, 0.085, 15.563], [9.433, 1.095, 23.682], [5.935, 2.569, 22.298], [2.526, 0.124, 19.963], [5.938, 5.098, 22.106], [7.582, 9.027, 20.398], [1.157, 7.837, 16.678], [0.563, 2.498, 18.366], [6.881, 7.835, 16.598], [4.189, -0.204, 24.052], [2.439, 2.566, 22.293], [0.687, 2.239, 24.105], [9.493, -0.069, 19.676], [5.934, -0.154, 22.094], [4.188, 7.491, 24.11], [7.694, 4.016, 20.635], [2.437, 7.816, 22.295], [6.13, 3.397, 18.75], [5.939, 6.345, 23.692], [7.644, 0.911, 19.468], [4.2, 2.91, 18.325], [5.935, 1.092, 23.682], [7.977, 6.056, 19.176], [2.706, 6.779, 19.091], [0.679, -0.202, 24.052], [5.976, -0.002, 20.027], [9.584, 8.772, 15.259], [2.24, 5.063, 20.001], [0.742, 9.166, 20.395], [0.416, 6.32, 19.926], [0.792, 1.15, 19.925], [7.684, 5.049, 24.07], [9.436, 6.346, 23.691], [4.184, 2.238, 24.112], [4.187, 3.683, 22.586], [2.434, -0.156, 22.099], [0.173, 5.291, 14.951], [4.187, 5.048, 24.061], [4.015, 0.098, 15.4], [9.249, 3.007, 18.987], [4.183, 4.24, 20.349], [0.069, 4.716, 17.913], [7.69, 1.066, 16.005], [2.924, 5.461, 14.928], [9.862, 4.415, 16.379], [5.941, 1.15, 14.854], [4.207, 4.667, 17.361], [8.1, 8.903, 12.511], [4.034, 7.72, 16.647], [8.248, 4.08, 16.45], [10.364, 7.356, 15.586], [9.415, 8.667, 18.573], [2.74, 8.721, 15.072], [4.999, 8.412, 14.454], [7.678, 2.29, 17.738], [5.502, 7.398, 15.669], [2.596, 1.371, 17.711], [9.896, 0.733, 17.844], [2.771, 1.161, 15.969], [5.049, 2.338, 16.545], [9.688, 0.464, 15.459], [2.292, 3.581, 18.679], [5.639, 5.778, 15.165]]}, "run_times": ["melt and quench of 2 cells with the learned potential PET-MAD, 64 runs (168 atoms): 2,407 to 5,410 s each on 4 vCPUs (AMD EPYC, Intel Xeon).", "r²SCAN relaxation, 128 runs (168 atoms): 108 to 1,601 s each on 16 vCPUs (AMD EPYC, Intel Xeon).", "HSE06 single point, 4 runs (168 atoms): 664 to 1,218 s each on 16 vCPUs (AMD EPYC, Intel Xeon)."]}